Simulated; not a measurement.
{"formula": "NaPt(SO4)2", "space_group": "C2/m", "property": "relaxed structure and formation energy", "method": {"name": "r²SCAN", "program": "dft", "known_error": "On oxides and halides in our tests, it missed measured formation enthalpies by 0.07 eV per atom and volumes by 1% on average. Its competing phases and elements may have used any of our builds. Put on one zero, their energies agreed within 0.13 meV per atom in nine of ten, but about one magnetic run in fifty ended in another state."}, "notes": ["A learned potential took the relaxation's first steps, and DFT finished it. No distortion of lower symmetry was looked for, except any that an order of spins or orbitals brings, so the crystal may be unstable against one.", "The values with spin–orbit coupling rest on a further run, with no atom moved and the spins started along c. All the others leave it out.", "The hull is built from a list of measured and predicted phases of these elements, in the same method. Most of those were relaxed by a learned potential and then loosely by DFT, which in a few left the potential's cell as it was.", "In our tests the cohesive energies of 22 transition metals missed by 0.4 eV per atom on average, and a compound carries its elements' errors in proportion.", "A label such as O1 counts that element's sites, in the structure's order.", "Through its 6 O, Na shares edges with 2 Pt, and corners with 6 S. Through its 6 O, Pt shares edges with 2 Na, and corners with 6 S. Through its 4 O, S shares corners with 3 Na and 3 Pt.", "The formation energy is relative to bcc Na, fcc Pt, orthorhombic S₈ and O₂ molecules.", "Our list of phases has no other structure of this formula, so none was compared.", "Its gap is called direct or indirect in the zone of the magnetic cell, which is twice as large as the crystal's primitive cell and folds its bands.", "The magnetic orders were compared without spin–orbit coupling, which is strong on Pt, and can change which is lowest.", "r²SCAN can choose the wrong magnetic order, or give one to a crystal that really has none."], "caution": "Some of these results are doubtful; see the notes after them.", "structure": {"cell": {"a": 8.41, "b": 5.134, "c": 7.152, "beta": 93.09}, "sites": [["Na", "2a", 0, 0, 0], ["Pt", "2c", 0, 0, 0.5], ["S", "4i", 0.3593, 0, 0.2851], ["O", "4i", 0.2714, 0, 0.4545], ["O", "4i", 0.2691, 0, 0.1085], ["O", "8j", 0.0307, 0.2623, 0.7131]], "relaxed_in": "r²SCAN", "before_relaxation": {"source": "a calculated one from the Alexandria database", "space_group": "C2/m", "cell": {"a": 8.577, "b": 5.181, "c": 7.311, "beta": 93.47}, "sites": [["Na", "2a", 0, 0, 0], ["Pt", "2c", 0, 0, 0.5], ["S", "4i", 0.3566, 0, 0.2854], ["O", "4i", 0.2681, 0, 0.4502], ["O", "4i", 0.27, 0, 0.1092], ["O", "8j", 0.0344, 0.2621, 0.7115]]}}, "values": {"formation_energy_eV_per_atom": -1.299, "energy_above_hull_meV_per_atom": 26, "cohesive_energy_eV_per_atom": 4.25, "band_gap_eV": 1.41, "gap_is_direct": false, "least_direct_gap_eV": 1.46, "density_g_per_cm3": 4.42, "volume_Å3_per_atom": 12.85, "magnetic_order": "antiferromagnetic", "kind_of_order_is_decided_in_this_method": true, "net_moment_μB_per_formula_unit": 0.0, "formation_energy_with_spin_orbit_eV_per_atom": -1.304, "band_gap_with_spin_orbit_eV": 1.33, "dimensions_of_bonding": 3, "is_polar": false, "nearest_neighbours_Å": {"S–O": 1.44, "Pt–O": 2.04, "Na–O": 2.35}, "neighbours": {"Na": "6 O (2 at 2.35 and 4 at 2.48 Å)", "Pt": "6 O (4 at 2.04 and 2 at 2.32 Å)", "S": "4 O (1 at 1.44, 1 at 1.45 and 2 at 1.53 Å)", "O1": "1 S at 1.45 Å and 1 Pt at 2.32 Å (S–O–Pt 132°)", "O2": "1 S at 1.44 Å and 1 Na at 2.35 Å", "O3": "1 S at 1.53 Å, 1 Pt at 2.04 Å (S–O–Pt 126°) and 1 Na at 2.48 Å"}, "shortest_distances_of_other_pairs_Å": {"Na–Pt": 3.58}, "lowest_mixture_of_other_formulas": [{"formula": "Na2S2O7", "space_group": "P-1", "share_of_atoms": 0.458, "formation_energy_eV_per_atom": -1.748, "structure_is_from": "the Materials Project"}, {"formula": "PtSO4", "space_group": "P4_2/m", "share_of_atoms": 0.25, "formation_energy_eV_per_atom": -0.985, "structure_is_from": "OQMD"}, {"formula": "Pt(SO4)2", "space_group": "C2/m", "share_of_atoms": 0.229, "formation_energy_eV_per_atom": -1.04, "structure_is_from": "OQMD"}, {"formula": "PtO2", "space_group": "Pnnm", "share_of_atoms": 0.062, "formation_energy_eV_per_atom": -0.625, "structure_is_from": "the Materials Project"}], "energy_above_that_mixture_meV_per_atom": 26}, "notes_on_the_results": {"notes": ["Without a U, the gap in r²SCAN of a compound with moments on an open d shell can be several times too narrow."]}, "run_times": {"relaxation_and_ground_state": ["The learned potential PET-MAD, first guess at the structure, which DFT may not use (12 atoms): 14 s on 4 vCPUs (AMD EPYC).", "r²SCAN single point, 8 runs: from 7 s (12 atoms, 64 k-points, light settings) to 20 s (24 atoms, 32 k-points, spin-polarised, light settings) on 4 vCPUs (Intel Xeon), summing to 2.0 min.", "r²SCAN single point, 6 runs (spin-polarised): from 3 s (24 atoms, 36 k-points, light settings) to 16 s (12 atoms, 288 k-points) on 16 vCPUs, summing to 49 s.", "r²SCAN relaxation (12 atoms, 64 k-points, spin-polarised, 8 steps): 14 s on 16 vCPUs (Intel Xeon).", "r²SCAN single point with band energies, 4 runs (24 atoms, spin-polarised): from 5 s (24 k-points, bands at 11 k-points) to 35 s (144 k-points, bands at 43 k-points) on 16 vCPUs, summing to 75 s.", "r²SCAN+SOC single point with band energies (24 atoms, 24 k-points, bands at 11 k-points): 11 s on 16 vCPUs (AMD EPYC).", "Together these used 49 vCPU-minutes."]}}